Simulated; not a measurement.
{"formula": "LaYMn2Si2C", "space_group": "Cm", "property": "magnetic moments under pressure", "method": {"name": "r²SCAN, from cells of slightly less and more volume with the shape and atoms relaxed, at 0 K", "program": "dft", "known_error": "In our tests of r²SCAN on three strongly magnetic metals, the net moment's fall with pressure was within 12% of the measured one in two of them, but three times too small in YFe₂, and in 29 crystals whose d ln m/d ln V was 1 or more, another meta-GGA found no magnetic order in half, and typically differed by a factor of two in the rest."}, "notes": ["The remaining notes are on the crystal's structure and ground state.", "r²SCAN can give a metal moments that are too large, or that the real one lacks, and can choose the wrong order."], "values": {"log_moment_slope_with_log_volume": 1.33, "hydrostatic_bulk_modulus_GPa": 90.0}, "structure": {"cell": {"a": 11.115, "b": 4.036, "c": 7.163, "beta": 129.49}, "sites": [["La", "2a", 0, 0, 0], ["Y", "2a", 0.1315, 0, 0.5821], ["Mn", "2a", 0.3676, 0, 0.2101], ["Mn", "2a", 0.7712, 0, 0.381], ["Si", "2a", 0.4243, 0, 0.6033], ["Si", "2a", 0.7092, 0, -0.0236], ["C", "2a", 0.5742, 0, 0.3118]], "relaxed_in": "r²SCAN", "starting_structure": "a calculated one from the Open Quantum Materials Database"}, "ground_state": {"method": "r²SCAN", "program": "dft", "energy_above_hull_meV_per_atom": 25, "magnetic_order": "ferrimagnetic"}, "notes_on_the_results": {"notes": ["With 2% less and more volume (steps of 0.02 in ln V), and the shape and atoms relaxed, in the same magnetic order, the pressure changes by +1.87 and −1.73 GPa, which is a bulk modulus of 90.0 GPa. Each 1% of volume changes a by 0.36%, b by 0.23% and c by 0.36%, and the angles too.", "The integral of the spin density's size, which is 1.06 μB per atom, changes by −2.75% when squeezed and by +2.57% when stretched, so d ln m/d ln V is 1.33. The net moment changes by −0.001 and 0.000 μB per formula unit.", "The remaining notes are on the crystal's structure and ground state.", "Its opposed Mn moments are equal, as in an antiferromagnet, and it counts as ferrimagnetic only because no symmetry relates their sites."]}, "run_times": {"this_property": ["r²SCAN relaxation in a fixed cell, 7 runs (7 atoms, 720 k-points, spin-polarised): from 34 s (2 steps) to 77 s (4 steps) on 16 vCPUs (AMD EPYC), summing to 6.2 min."]}}